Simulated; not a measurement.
{"formula": "RbEuMnO3", "space_group": "Cmcm", "property": "Mössbauer parameters", "of": {"nucleus": "151Eu"}, "method": {"name": "r²SCAN", "program": "dft", "known_error": "In our tests its isomer shifts missed 26 measured ones by 1.3 mm/s on average, of a range of 14."}, "notes": ["The parameters are for atoms at rest. Velocities are for the γ ray of 21.54 keV. They are calculated without the U, on the structure and in the magnetic order that r²SCAN+U gave. The coupling is eQVzz, for the ground level's tabulated quadrupole moment Q of +903 mb (Stone, IAEA, INDC(NDS)-0833, 2021).", "The isomer shift is against EuF₃, from the density at the nucleus by a straight line that is fitted to the measured shifts of 26 sites. It spreads the shifts of Eu(II) about half as widely again as they are measured. For Eu(III) it has held only in oxides and a fluoride. Beside Cl and Br, r²SCAN left that ion partly divalent, and its shift 4 mm/s too low. We haven't compared this nucleus's calculated couplings with measured ones.", "Spin–orbit coupling is left out, which can move the gradients at and beside Eu. In our tests it moved some heavy elements' by next to nothing, and Bi's in Bi₂Se₃ by over half.", "The gradients are those of the magnetic state, whose order, uneven filling of the orbitals or slight distortion can give a site a gradient or an asymmetry that the structure's symmetry forbids.", "The remaining notes are on the crystal's structure and ground state.", "r²SCAN puts Eu's filled 4f levels too high, which narrows the gap of a compound of divalent Eu or closes it, and its volume can be 5% too small. It also binds trivalent Eu too weakly, by about 0.6 eV for each Eu atom beyond its usual error, in our test against measurement.", "Beside the open 4f shell of trivalent Ce, Eu or Yb, the gap in r²SCAN+U usually opens at the 4f levels, and was 4 to 8 times too narrow in our tests on five oxides.", "r²SCAN+U can choose the wrong magnetic order, or give one to a crystal that really has none."], "caution": "The crystal's structure or ground state is in some doubt; see the notes after the results.", "structure": {"cell": {"a": 3.639, "b": 12.653, "c": 9.644}, "sites": [["Rb", "4c", 0, 0.2759, 0.25], ["Eu", "4a", 0, 0, 0], ["Mn", "4c", 0, 0.5488, 0.25], ["O", "4c", 0, 0.9665, 0.25], ["O", "8f", 0, 0.3931, 0.5634]], "relaxed_in": "r²SCAN+U (U = 1.7 eV on Mn)", "starting_structure": "a calculated one from the Open Quantum Materials Database"}, "values": {"sites": {"Eu": {"isomer_shift_mm_per_s": -1.7, "quadrupole_coupling_mm_per_s": null}}}, "ground_state": {"method": "r²SCAN+U", "program": "dft", "energy_above_hull_meV_per_atom": 95, "magnetic_order": "antiferromagnetic"}, "notes_on_the_results": {"notes": ["At Eu the calculation gives a quadrupole coupling eQVzz of +23.06 mm/s, from Vzz = +18.3 at 63° to its shortest bond (to O) and η = 0.70, with Vzz in 10²¹ V/m².", "No quadrupole coupling is given as a value, since the f shell isn't half full, and this calculation can't be relied on for which of its orbitals are filled.", "No hyperfine field is given, since in our tests at Eu and Gd its contact part was 3 to 8 times the whole measured field.", "The remaining notes are on the crystal's structure and ground state.", "Its Eu has a moment of about 6 μB, which marks it as trivalent, or nearly so. The real trivalent ion has no moment in its ground state, since its orbital moment, which is left out here, cancels its spin. r²SCAN+U also puts its one empty majority-spin 4f level at or just above the Fermi level, which closes any real gap or makes it far too narrow.", "In its magnetic order, a distortion strains the crystal by up to 0.3% and shifts atoms by up to 0.02 Å, which is averaged out in the structure that is given.", "The electrons with a U may settle in several states, and this is the lowest that a search found in this cell."]}, "run_times": {"this_property": ["r²SCAN single point (24 atoms, 20 k-points, spin-polarised): 2.4 min on 4 vCPUs (Intel Xeon).", "r²SCAN single point (24 atoms, 90 k-points, spin-polarised): 2.0 min on 16 vCPUs (Intel Xeon).", "r²SCAN single point with electric field gradients (24 atoms, 90 k-points, spin-polarised): 2.3 min on 16 vCPUs (Intel Xeon).", "Together these used 78 vCPU-minutes."]}}